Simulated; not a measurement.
{"formula": "CrAs", "space_group": "P6_3/mmc", "property": "electric field gradients and quadrupole couplings", "method": {"name": "r²SCAN", "program": "dft", "known_error": "In our tests on 74 crystals, none a known magnet or with a U, 83 quadrupole couplings lay typically 10% from the measured ones, but small ones can be far off, and in four salts with nearly degenerate d orbitals Fe's Mössbauer splittings were mostly 1.6 to 3 times too large."}, "notes": ["The gradients are for atoms at rest. Vzz is the tensor's principal value of largest size. A coupling is the size of eQVzz/h, for the isotope's tabulated quadrupole moment Q (Stone, IAEA, INDC(NDS)-0833, 2021).", "The gradients are those of the magnetic state, whose order, uneven filling of the orbitals or slight distortion can give a site a gradient or an asymmetry that the structure's symmetry forbids. Where it makes a site's atoms differ, the largest is given. An NQR line leaves out the hyperfine field of that order, which would split it.", "The remaining notes are on the crystal's structure and ground state.", "r²SCAN can give a metal moments that are too large, or that the real one lacks, and can choose the wrong order.", "r²SCAN's large moments on Cr made several metals' volumes over 5% too large in our tests."], "caution": "Some of these results are doubtful; see the notes after them.", "structure": {"cell": {"a": 3.759, "c": 5.46}, "sites": [["Cr", "2a", 0, 0, 0], ["As", "2c", "1/3", "2/3", 0.25]], "relaxed_in": "r²SCAN", "starting_structure": "a measured one from the Crystallography Open Database"}, "values": {"sites": {"Cr": {"Vzz_1e21_V_per_m2": -0.79, "asymmetry": 0.01, "isotope": "53Cr", "quadrupole_coupling_size_MHz": 2.86, "highest_NQR_line_MHz": 1.43}, "As": {"Vzz_1e21_V_per_m2": 3.23, "asymmetry": 0.0, "Vzz_axis": "along c", "isotope": "75As", "quadrupole_coupling_size_MHz": 24.3, "highest_NQR_line_MHz": 12.2}}}, "ground_state": {"method": "r²SCAN", "program": "dft", "energy_above_hull_meV_per_atom": 0, "magnetic_order": "antiferromagnetic"}, "notes_on_the_results": {"notes": ["By Löwdin's projections, As's p orbital along the axis of Vzz holds 1.27 electrons, and the two across it 1.30 each on average. These counts move charge from anions to cations, so they compare only between sites with like neighbours, and to about 0.03 electron. So small an imbalance says little about the gradient.", "At Cr, a coarser mesh of k-points may change the gradient by up to a quarter, or by 0.04 × 10²¹ V/m² where it is small.", "The remaining notes are on the crystal's structure and ground state.", "Its volume ends 7% larger than in the measured structure from which it began, which is beyond the usual error.", "The crystal's relaxation began in space group Pnma with 8 atoms in the primitive cell, and ended within 0.03 Å of the higher symmetry of space group P6_3/mmc."]}, "run_times": {"this_property": ["r²SCAN single point with electric field gradients, 2 runs (8 atoms, spin-polarised): 1.9 min (2,880 k-points) and 1.9 min (1,344 k-points) on 16 vCPUs (AMD EPYC).", "r²SCAN single point (8 atoms, 648 k-points, spin-polarised): 27 s on 16 vCPUs (AMD EPYC).", "Together these used 67 vCPU-minutes."]}}